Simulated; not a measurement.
{"formula": "VNiAl2", "space_group": "P4/mmm", "property": "orbital make-up of the electronic states", "method": {"name": "r²SCAN, with Löwdin's projections of the states", "program": "our DFT code", "known_error": "In our tests on 61 crystals, our DFT code and VASP agreed within 0.05 eV on a centre and 1 point on a share nine times in ten, but another choice of orbitals often changes a share by 10 to 60% of itself, and typically moves a centre by 0.1 eV, or by 0.3 for an early metal's d and 0.7 for a metal's p."}, "notes": ["Our DFT code projects the states on free atoms' orbitals, made orthogonal by Löwdin's method, and our own script averages over energy, so counts and shares are approximate.", "A shell's centre is the mean energy of the middle 80% of its filled states, over all its element's atoms, and its marks are the means around their 10% and 90% points. Its count includes its share of the bonds, so a formally empty shell has one too.", "Energies are from the Fermi level, and states are counted down to −12 eV, or −17 for V 3d and Al 3p. A shell may have gaps between its marks, so its centre is a mean and needn't be a level. Weight in a distant band can pull a mark far out, and the centre too.", "Densities of states are of both spins, and are converged to about 5%, except beside narrow peaks and in dips. Those at the Fermi level are averaged over about 0.1 eV, so beside a steep edge they take in its tail.", "The rest of the states lies in shells that aren't named, such as most elements' outer s, or in no orbital, as between the atoms. Most metals' empty p shells aren't projected on, so their neighbours' counts and shares take in part of that weight.", "The remaining notes are on the crystal's structure and ground state.", "r²SCAN can give a metal moments that are too large, or that the real one lacks, and can choose the wrong order."], "caution": "The crystal's structure or ground state is in some doubt; see the notes after the results.", "structure": {"cell": {"a": 3.99, "c": 3.331}, "sites": [["V", "1a", 0, 0, 0], ["Ni", "1c", 0.5, 0.5, 0], ["Al", "2e", 0, 0.5, 0.5]], "relaxed_in": "r²SCAN", "starting_structure": "a calculated one from the Alexandria database"}, "values": {"filled_shells": {"V 3d": {"electrons_per_atom": 4.1, "centre_eV": -1.55, "lower_mark_eV": -4.2, "upper_mark_eV": -0.2}, "Ni 3d": {"electrons_per_atom": 8.9, "centre_eV": -1.76, "lower_mark_eV": -3.2, "upper_mark_eV": -0.7}, "Al 3p": {"electrons_per_atom": 2.3, "centre_eV": -3.62, "lower_mark_eV": -7.3, "upper_mark_eV": -1.0}}, "states_at_the_fermi_level_per_eV_per_atom": 0.49, "mean_states_per_eV_per_atom_in_ranges_from_the_fermi_level": {"−1.5 to 0 eV": 1.13, "−0.3 to 0 eV": 0.89, "0 to 0.3 eV": 0.36, "0 to 1.5 eV": 0.38}, "shares_at_the_fermi_level_percent": {"V 3d": 50, "Ni 3d": 27, "Al 3p": 15, "the rest": 8}, "states_at_the_fermi_level_per_eV_per_atom_of_its_element": {"V 3d": 1.0, "Ni 3d": 0.53, "Al 3p": 0.15}}, "ground_state": {"method": "r²SCAN", "program": "our DFT code", "energy_above_hull_meV_per_atom": 89, "magnetic_order": "antiferromagnetic"}, "notes_on_the_results": {"notes": ["Within 1.5 eV of the Fermi level the density of states, per eV and atom and averaged over about 0.1 eV, is highest (1.73) at −0.95 eV. It stays above half of that from −2.58 to −0.12 eV, which reaches beyond those 1.5 eV. Within 1.5 eV of the Fermi level it is lowest (0.21) at +0.50 eV.", "The remaining notes are on the crystal's structure and ground state.", "Another structure of this formula, one built by analogy with a form of MnNiAl₂, in space group P4/mmm too but with its atoms arranged differently, lies 77 meV per atom below the crystal."]}, "run_times": {"this_property": ["Our DFT code, r²SCAN single point with density of states (8 atoms, 539 k-points, 2,880-point k-mesh for the density of states, spin-polarised): 36 s on 16 vCPUs (Intel Xeon)."]}}